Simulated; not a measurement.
{"defect": "a vacancy of O", "passivant": "F", "place": "0.1 Å into the amorphous Al₂O₃ from interface 1, amorphous InGaZn₄O₇ under amorphous Al₂O₃", "stack": "amorphous Al₂O₃ on amorphous InGaZn₄O₇", "series": ["the passivants of one O vacancy (at O255, a vacancy of O) in a stack of amorphous Al₂O₃ on amorphous InGaZn₄O₇, by the passivant", "F at the O vacancy of amorphous Al₂O₃ in a stack of amorphous Al₂O₃ on amorphous InGaZn₄O₇, by its depth at interface 1, amorphous InGaZn₄O₇ under amorphous Al₂O₃"], "model": "The clean cell has 273 atoms and is 11.0 × 11.0 Å in the plane. It repeats 14 Å of amorphous InGaZn₄O₇ and 11 Å of amorphous Al₂O₃, with no vacuum. The periodic stack has 14 Å of amorphous InGaZn₄O₇ and 11 Å of amorphous Al₂O₃, with two abrupt interfaces and no hydrogen. Both glasses were melted and quenched together, with walls to keep their cations from mixing, on the learned potential NEP89, and then annealed on the learned potential PET-MAD, while a restraint kept the layers from polarising along the normal. This one was chosen from 10 that r²SCAN relaxed, by their energies, gaps, built-in fields and odd coordinations. r²SCAN aged it by keeping whichever of 490 local disturbances lowered it, and relaxed its atoms and its period at a fixed area. The disorder of so small a cell leaves a built-in field of about 0.6 V/nm in the amorphous Al₂O₃, in r²SCAN. It is one model of many possible local structures.", "method": "Plane-wave PAW DFT in our DFT code, with waves that fade out about a cutoff of 510 eV and end at 561, the one k-point (¼, ¼, ¼) and 0.01 eV of Gaussian smearing. The meta-GGA r²SCAN and the screened hybrid HSE06 each relaxed all the atoms, at a fixed lattice. The learned potential PET-MAD, which knows no charge, relaxed 88 starts of the bare defect and 46 with the passivant, and proposed their forms. Rough neutral single points, and then the relaxed states' orbitals, suggested which charges could be stable with the Fermi level between about -0.1 and 4.1 eV on HSE06's scale below. No charge past ±4 was tried, nor past ±2 in a cell that differs from the clean one only by an O atom or an added H. r²SCAN relaxed the likeliest forms, and any that were built by rule, with the charge +2, +1 or 0 when bare and +1 or 0 with the passivant. In each charge that the bare defect or the passivated one held, it also relaxed any new form among the lowest two that another learned potential found from those forms and 32 or more distortions. For the bare and the passivated defect that search had two rounds, whose starts and forms are counted together, repeats included. The second had more and other distortions, and handed up to twice as many forms to r²SCAN. HSE06 relaxed the lowest of them, and further starts. Each charge's lowest state was then solved again with a free spin and a search for lower electronic states. A charge counts only if it stays at the defect, and its periodic images are removed by this study's own solution of Komsa and Pasquarello's model for layered dielectrics. The single points are only of the charges that HSE06 holds. So small a cell can't show a shallow level. A layer's band edges are calculated apart, in the same functional on a k-mesh, and lined up by the potential at its inner atoms. They are the bulk material's, and lack a thin layer's confinement, though a monolayer's are those of the lone sheet. A crystal's have r²SCAN's shift from spin–orbit coupling, which nothing else has, and a glass's lie in the tails of its bands. No energy has vibrations or temperature.", "known_errors": "Against 10 measured activation energies of H₂'s reaction with dangling bonds and of the H's loss, with zero-point terms, HSE06 was 0.35 eV off on average (16% of their size). That missed our marks, but beat predicting no change between like cases. The others' mean misses were: HISS 0.36 eV (17%), r²SCAN 0.39 eV (18%). At the Si and Ge of a channel, its barriers counted from H₂ in the gas were on average 0.33 eV too low (21%), and its energies to free an H atom 0.48 eV too high (18%). Some of the measured barriers count from H₂ dissolved in the oxide, which could move that first error by 0.1 eV (6%) either way. Those are all in Si, SiGe, SiC or SiO₂, and no other material's, passivant's or step's energy was checked. r²SCAN's anharmonic X–H stretches were on average 2.6% from 12 measured ones, some of them on free surfaces. That failed our check, as it did no better between like cases than predicting no change. Against 10 measured levels of dangling bonds at Si and SiC under SiO₂, HSE06 was 0.58 eV off on average (28% of the gap). That failed our check, as it did no better between like cases than predicting no change. On Si its +1/0 levels were on average 0.31 eV too low (28%), and its 0/−1 levels 0.13 eV too high (12%). On SiC those of a C adatom over a second-layer C, which may not be the measured centre, were 2.01 eV too high (62%). Against 46 measured levels of main-group defects in bulk crystals, placed in the middle of such stacks' channels, HSE06 gave a value for 43, and was 0.13 eV off on average (7% of the gap). That missed our marks, but beat predicting no change between like cases. Against 24 measured levels of transition metals placed likewise, HSE06 was 0.18 eV off on average (13% of the gap). That passed our check. Against 9 measured levels in insulators, which are less surely assigned, HSE06 gave a value for 7, and was 0.54 eV off on average (8% of the insulator's calculated gap), mostly too low. That missed our marks, but beat predicting no change between like cases. Against 36 measured valence offsets at insulators, HSE06 was 0.73 eV off on average (36% of their size), mostly too low. That missed our marks, but beat predicting no change between like cases. HSE06's isotropic hyperfine couplings were a median of 22% from 9 measured ones. That missed our marks, but beat predicting no change between like cases. A 4×4 k-mesh moved r²SCAN's formation energies of seven defects by up to 0.03 eV (about 1%) in a stack on Si that is 12 Å wide, and a Si vacancy's by 0.18 eV (about 5%) in one of 11 Å. The search for forms had one round unless the method says two, and it can miss a lower one, above all in a glass. After one round, a harder search put some charge over 0.1 eV lower in r²SCAN in 18 of 70 random defects, by 0.55 eV on average (19% of those formation energies) and up to 1.3. After two, a third round did so in 8 of 50 others, by 0.47 eV on average (23% of those formation energies) and up to 1.0. A state with fewer than two unpaired electrons had our DFT code's light search for lower electronic states, and its standard one lowered none of 180 such states. In 139 defects, VASP's r²SCAN levels on the same structures differed by 0.02 eV on average (0.8% of the first layer's HSE06 gap). In 73 cases drawn at random, a wider search from another seed found a passivated form over 0.1 eV lower in r²SCAN for 21, by up to 3.44 eV (74% of its binding energy). In 69 cases, VASP's r²SCAN binding energy on the same structures differed by 0.03 eV on average (0.5%).", "notes": ["The lone interstitial: In HSE06's charge 0 it brings the new bonds Al148–F274 and Al164–F274. In HSE06's charge −1 it brings the new bonds Zn48–O87, Al148–F274 and Al164–F274. ", "In HSE06 the valence band of amorphous Al₂O₃ reaches into the gap of amorphous InGaZn₄O₇, to 0.14 eV, so a level or a Fermi level under that lies in that band.", "Bare: In r²SCAN charge +2 lies 1.45 eV lower, by its relaxation alone, once the defect has moved to a site nearby, which isn't counted here.", "Bare: No vacancy was annealed. An ionic glass can close up around an ionised one, so charge +2 may reach lower forms, which would raise its levels. In two bulk cells of amorphous IGZO, anneals gained 0.5 to 0.9 eV, though much of that may have been the glass's own ageing.", "Bare: The defect may have further levels in its own layer's wider gap, since a charge whose orbital lies in the bands of amorphous InGaZn₄O₇ can't be kept on it here.", "Bare: At a level outside the gap of amorphous InGaZn₄O₇, one of the two charges would in time give its carrier to those bands. It stays at the defect here, since this thin cell's gap is wider or its own atoms hold it.", "With the passivant: Other charges were tried only in r²SCAN, which gave none that HSE06 took up. This cell can't show a shallow level.", "With the passivant: The defect may have further levels in its own layer's wider gap, since a charge whose orbital lies in the bands of amorphous InGaZn₄O₇ can't be kept on it here.", "Bare: In a separate study of the same states, a cell of twice the area moved HSE06's level +2/+1 by +0.25 eV (10% of the gap) and +1/0 by -0.27 eV (11% of the gap). So the levels aren't converged to better than that."], "conventions": "Edges, levels and orbitals count from each functional's own valence edge of amorphous InGaZn₄O₇, where that layer comes nearest to the bare defect, though a lone interstitial inside that layer counts from the edge at its own place. A built-in field makes that edge vary with depth, which moves any energy that changes the charge. A binding energy is what it takes to remove the passivant, and a reaction energy is negative where passivation gives energy off. An energy at an edge or at mid-gap has the Fermi level there in amorphous InGaZn₄O₇, and each defect in its lowest held charge. Atoms keep their numbers in the clean stack, added ones follow those, and z runs across the layers. Each near atom is at its periodic image nearest the defect, so a bond may cross the cell's edge. An IAO charge is an atom's charge in our DFT code's intrinsic atomic orbitals.", "band_edges_eV": {"HSE06": {"amorphous InGaZn₄O₇": {"valence": 0.0, "conduction": 2.47}, "amorphous Al₂O₃": {"valence": 0.14, "conduction": 5.58}}, "HISS": {"amorphous InGaZn₄O₇": {"valence": 0.0, "conduction": 3.4}, "amorphous Al₂O₃": {"valence": 0.06, "conduction": 6.56}}, "TASK": {"amorphous InGaZn₄O₇": {"valence": 0.0, "conduction": 2.25}, "amorphous Al₂O₃": {"valence": 0.01, "conduction": 6.13}}, "r²SCAN": {"amorphous InGaZn₄O₇": {"valence": 0.0, "conduction": 1.32}, "amorphous Al₂O₃": {"valence": 0.09, "conduction": 4.47}}}, "binding_energy_eV": {"against a free F atom": {"with both in charge +1": {"HSE06": 6.51, "HISS": 6.82, "r²SCAN": 6.75}, "at the valence edge": {"HSE06": 3.24, "HISS": 3.04, "r²SCAN": 4.48}, "at mid-gap": {"HSE06": 4.48, "HISS": 4.74, "r²SCAN": 5.14}, "at the conduction edge": {"HSE06": 5.71, "HISS": 6.27, "r²SCAN": 5.8}}, "against interstitial F, as found at one place 3.7 Å into the amorphous Al₂O₃": {"at the valence edge, where HSE06 gives that the charge 0": {"HSE06": 1.63, "r²SCAN": 2.23}, "at mid-gap, where HSE06 gives that the charge −1": {"HSE06": 2.2, "r²SCAN": 2.23}, "at the conduction edge, where HSE06 gives that the charge −1": {"HSE06": 2.2, "r²SCAN": 2.23}}}, "reaction_energy_at_mid-gap_eV": {"exchanging atoms with F₂ molecules": {"HSE06": -3.7, "HISS": -4.09, "r²SCAN": -4.29}, "from HF, giving off 1/2 H₂": {"r²SCAN": -1.47}}, "effect on the gap of amorphous InGaZn₄O₇": {"bare, it has the charge +2 across the gap, as a fixed charge or an ionised donor; with the passivant, it has the charge +1 across the gap, as a fixed charge or an ionised donor": ["HSE06", "r²SCAN"], "bare, it has a deep level in the gap; with the passivant, it has the charge +1 across the gap, as a fixed charge or an ionised donor": ["HISS"]}, "lowest_held_charges_as_the_Fermi_level_rises_through_that_gap": {"bare": {"HSE06": ["+2"], "HISS": ["+2", "0"], "TASK": ["+2", "0"], "r²SCAN": ["+2"]}, "passivated": {"HSE06": ["+1"], "HISS": ["+1"], "r²SCAN": ["+1"]}}, "charge_transition_levels_eV": {"bare": {"+2/0": {"HSE06": 2.76, "HISS": 3.31, "TASK": 2.05, "r²SCAN": 1.81}}, "passivated": "No deep level was found."}, "agreement_of_the_functionals": {"spread_of_the_binding_energy_at_mid-gap": "0.66 eV, or 15% of HSE06's binding energy", "all_give_the_reaction_with_the_elements_one_sign": true, "all_give_one_effect_on_the_gap": false}, "bare_at_mid-gap_in_HSE06": [{"charge": "+2", "net_spin_moment_mu_B": 0, "atoms": [{"atom": "Al146", "bonds_angstrom": {"O269": 1.797, "O245": 1.83, "O78": 1.955, "O101": 1.968, "O104": 1.983}, "iao_charge": 1.24, "iao_charge_in_the_clean_stack": 1.25}, {"atom": "Al144", "bonds_angstrom": {"O216": 1.712, "O273": 1.721, "O222": 1.74, "O228": 1.773}, "bond_angles_degrees": [90.2, 93.4, 102.6, 119.8, 122.2, 126.5], "iao_charge": 1.26, "iao_charge_in_the_clean_stack": 1.2}, {"atom": "Zn34", "bonds_angstrom": {"O203": 1.894, "O215": 1.976, "O143": 2.099, "O248": 2.205}, "bond_angles_degrees": [81.2, 82.0, 83.4, 92.7, 120.0, 140.9], "iao_charge": 1.52, "iao_charge_in_the_clean_stack": 1.54}, {"atom": "Zn24", "bonds_angstrom": {"O203": 1.902, "O247": 1.947, "O104": 2.051, "O273": 2.084, "O237": 2.195}, "iao_charge": 1.54, "iao_charge_in_the_clean_stack": 1.56}, {"atom": "Ga9", "bonds_angstrom": {"O258": 1.775, "O247": 1.791, "O77": 1.848, "O237": 1.904}, "bond_angles_degrees": [94.0, 103.3, 110.3, 114.2, 116.8, 118.6], "iao_charge": 1.08, "iao_charge_in_the_clean_stack": 1.06}, {"atom": "O104", "bonds_angstrom": {"Al186": 1.855, "Al146": 1.983, "Zn38": 2.027, "Zn24": 2.051}, "bond_angles_degrees": [93.8, 96.5, 97.7, 102.0, 119.9, 137.9], "iao_charge": -1.07, "iao_charge_in_the_clean_stack": -1.06}, {"atom": "In15", "bonds_angstrom": {"O197": 2.065, "O237": 2.066, "O121": 2.094, "O202": 2.095}, "bond_angles_degrees": [85.9, 89.1, 106.0, 113.7, 118.2, 126.6], "iao_charge": 1.2, "iao_charge_in_the_clean_stack": 1.19}, {"atom": "O143", "bonds_angstrom": {"Ga5": 1.87, "Zn53": 1.995, "Zn34": 2.099}, "bond_angles_degrees": [86.8, 109.8, 119.0], "iao_charge": -1.06, "iao_charge_in_the_clean_stack": -1.0}], "distances_across_the_defect_angstrom": {"Zn34–Zn24": 3.0, "Al144–Zn34": 3.1, "Al144–Zn24": 3.41, "Al146–Zn24": 3.49, "Al146–Al144": 3.88, "Al146–Zn34": 4.02}, "new_bonds_angstrom": {"Zn34–O143": 2.1, "O87–Al192": 1.99, "O101–Al186": 1.86, "O104–Al146": 1.98, "Al179–O230": 1.93}, "broken_bonds_angstrom": {"Ga9–O104": 3.36, "In15–O143": 2.53, "Zn34–O222": 2.64, "O101–Al144": 2.99, "Al181–O230": 3.17}, "largest_move_of_a_host_atom_angstrom": {"within 5 Å": 1.24, "beyond": 0.52}, "included_correction_for_periodic_images_eV": 0.26}], "passivated_in_HSE06": [{"charge": "+1", "net_spin_moment_mu_B": 0, "atoms": [{"atom": "F274", "bonds_angstrom": {"Al146": 1.854, "Zn34": 2.112, "Al144": 2.198}, "bond_angles_degrees": [83.0, 97.9, 163.6], "iao_charge": -0.58}, {"atom": "Ga9", "bonds_angstrom": {"O247": 1.787, "O258": 1.794, "O77": 1.846, "O237": 1.907}, "bond_angles_degrees": [95.8, 99.8, 107.0, 109.6, 119.8, 124.3], "iao_charge": 1.07, "iao_charge_in_the_clean_stack": 1.06}, {"atom": "O104", "bonds_angstrom": {"Al186": 1.731, "Zn38": 1.87, "Zn24": 2.073}, "bond_angles_degrees": [95.2, 111.9, 152.7], "iao_charge": -1.12, "iao_charge_in_the_clean_stack": -1.06}], "new_bonds_angstrom": {"Zn34–F274": 2.11, "Al144–F274": 2.2, "Al146–F274": 1.85}, "broken_bonds_angstrom": {"Ga9–O104": 2.76}, "largest_move_of_a_host_atom_angstrom": {"within 5 Å": 0.41, "beyond": 0.21}, "included_correction_for_periodic_images_eV": 0.07, "near_atoms_angstrom": {"F274": [0.0, 0.0, 0.0], "Al146": [-0.95, 1.59, -0.11], "Zn34": [1.55, -1.43, 0.08], "Al144": [0.15, -0.12, 2.19], "Zn24": [-1.45, -1.93, 0.06], "O101": [-1.12, 1.31, 1.77], "O78": [-1.18, 1.17, -1.99], "O228": [1.46, 1.12, 1.93], "O273": [-1.24, -1.31, 2.15], "O203": [0.23, -2.82, 0.07], "O222": [1.69, -1.31, 2.09], "O245": [0.13, 2.99, -0.21], "Zn53": [0.61, 0.55, -2.92], "O104": [-2.98, -0.55, 0.33], "O143": [0.81, -1.38, -2.63], "O123": [2.07, 1.57, -2.14], "O215": [3.34, -0.51, 0.27], "O237": [-2.19, -1.98, -1.98], "Al186": [-2.93, -0.61, 2.06], "Zn38": [-4.21, 0.7, -0.3], "O247": [-2.85, -3.27, 0.35], "Ga9": [-3.71, -2.78, -1.14], "O77": [-5.34, -1.91, -1.17], "O258": [-4.15, -4.28, -2.01]}}], "charges_tried_and_not_held_with_the_passivant": {"r²SCAN": {"0": "an electron lay in the stack's own empty states, wholly or in part"}}, "run_times": ["r²SCAN relaxation in our DFT code, 51 runs (272 to 274 atoms): 41 to 766 s each on 16 vCPUs (AMD EPYC, Intel Xeon).", "search of the defect's forms with the learned potential PET-MAD, 6 runs (272 to 274 atoms): 186 to 840 s each on 16 vCPUs (AMD EPYC).", "r²SCAN single point with a search for lower states in our DFT code, 8 runs (272 to 274 atoms): 120 to 245 s each on 16 vCPUs (AMD EPYC).", "r²SCAN rough single points on the proposed forms in our DFT code, 12 runs (272 to 274 atoms): 59 to 159 s each on 16 vCPUs (AMD EPYC, Intel Xeon).", "relaxations with a learned potential, and not DFT, 10 runs (272 to 274 atoms): 8 to 21 s each on one shared H100.", "HSE06 relaxation in our DFT code, 4 runs (272 to 274 atoms): 336 to 507 s each on 16 vCPUs (AMD EPYC, Intel Xeon).", "HSE06 single point with a search for lower states in our DFT code (273 atoms): 607 s on 32 vCPUs (AMD EPYC).", "HSE06 relaxation in our DFT code, 4 runs (272 to 274 atoms): 17 to 19 s each on one H200.", "HSE06 relaxation in our DFT code, 2 runs (272 to 274 atoms): 558 to 2,142 s each on 32 vCPUs (AMD EPYC).", "HSE06 single point with a search for lower states in our DFT code, 5 runs (272 to 274 atoms): 35 to 43 s each on one H200.", "HISS single point with a search for lower states in our DFT code, 2 runs (272 atoms): 64 to 70 s each on one H100.", "HISS single point with a search for lower states in our DFT code (273 atoms): 625 s on 32 vCPUs (AMD EPYC).", "HISS single point with a search for lower states in our DFT code, 2 runs (272 to 273 atoms): 52 to 55 s each on one H200.", "TASK single point with a search for lower states in our DFT code, 4 runs (272 to 273 atoms): 135 to 348 s each on 16 vCPUs (AMD EPYC).", "HSE06 relaxation in our DFT code (274 atoms): 46 s on one H100.", "HSE06 single point with a search for lower states in our DFT code (274 atoms): 47 s on one H100."]}